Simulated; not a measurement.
{"formula": "SrRu2Ge2", "space_group": "I4/mmm", "property": "surface energy and work function", "of": {"face": "(0 0 1)", "termination": "half a plane of Sr, with Ge at 1.47 Å beneath it as cut"}, "method": {"name": "r²SCAN on a slab", "program": "dft", "known_error": "In our r²SCAN tests, work functions were 0.2 eV too low on average and up to 0.7 (37 faces of 16 crystals), and five elements' mean surface energies within 21% of measurement; compounds' are untested."}, "notes": ["The surface stress is rough: in our test on one face of a metal, it went from 0.8 to 1.9 N/m with the mesh and the thickness.", "The cut leaves half of one plane on each side, and a face that ends in a whole plane can have very different values.", "The cut breaks 21.4 Sr–Ge (3.39 Å) and 21.4 Sr–Ru (3.37 Å) bonds per nm², for the two new faces together.", "The slab is bare and stoichiometric. A learned potential (PET-OMat) chose its cut and starting positions, from which r²SCAN relaxed it. A reconstruction may have been missed, and no other thickness was tried."], "structure": {"cell": {"a": 4.321, "c": 10.323}, "sites": [["Sr", "2a", 0, 0, 0], ["Ru", "4d", 0, 0.5, 0.25], ["Ge", "4e", 0, 0, 0.3575]], "relaxed_in": "r²SCAN", "starting_structure": "a calculated one from the Materials Project", "slab": {"atoms": 30, "thickness_A": 15.5, "surface_cell": {"a": 6.11, "b": 6.11, "gamma": 90.0}}}, "values": {"surface_energy_J_per_m2": 1.02, "work_function_eV": 1.9, "tensile_surface_stress_averaged_over_directions_N_per_m": 1.0, "outer_atoms_move_out_from_slab_middle_A": {"Sr": -0.27}}, "ground_state": {"method": "r²SCAN", "program": "dft", "energy_above_hull_meV_per_atom": 0, "magnetic_order": "none"}, "run_times": {"this_property": ["The learned potential PET-OMat, first guess at the structure, which DFT may not use (5 atoms): 9 s on 4 vCPUs (AMD EPYC).", "The learned potential PET-OMat, screening and relaxations of candidate slabs, 3 runs (at most 112 atoms): from 36 s (1 face) to 87 s (12 faces) on 16 vCPUs, summing to 2.9 min.", "r²SCAN relaxation in a fixed cell, 4 runs (cell with vacuum): from 19 s (20 atoms, 81 k-points, 4 steps) to 84 s (40 atoms, 35 k-points, 5 steps) on 16 vCPUs (AMD EPYC), summing to 3.0 min.", "r²SCAN single point, 6 runs: from 20 s (10 atoms, 1,053 k-points) to 73 s (40 atoms, 70 k-points, cell with vacuum) on 16 vCPUs, summing to 4.7 min.", "r²SCAN single point, 2 runs (5 atoms): 60 s (2,873 k-points) and 87 s (2,275 k-points) on 4 vCPUs (Intel Xeon).", "Together these used 3.0 vCPU-hours.", "These runs were for 4 cuts of its faces together."]}}